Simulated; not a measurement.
{"formula": "Tl2Cd2TeO6", "space_group": "C2/m", "property": "relaxed structure and formation energy", "method": {"name": "r²SCAN", "program": "our DFT code", "known_error": "On oxides and halides in our tests, it missed measured formation enthalpies by 0.07 eV per atom and volumes by 1% on average. Its competing phases and elements may have used any of our builds. Put on one zero, their energies agreed within 0.13 meV per atom in nine of ten, but about one magnetic run in fifty ended in another state."}, "notes": ["A learned potential took the relaxation's first steps, and DFT finished it. No distortion of lower symmetry was looked for, except any that an order of spins or orbitals brings, so the crystal may be unstable against one.", "The values with spin–orbit coupling rest on a further run, with no atom moved. All the others leave it out. In our tests on six compounds, our DFT code and VASP differed by 0.01 eV per atom on average in the coupling's effect on the formation energy.", "The hull is built from a list of measured and predicted phases of these elements, in the same method. Most of those were relaxed by a learned potential and then loosely by DFT, which in a few left the potential's cell as it was.", "Without spin–orbit coupling, which lowers free atoms of Tl, Pb, Bi and Po, the cohesive energy is too high.", "A label such as O1 counts that element's sites, in the structure's order.", "The formation energy is relative to hcp Tl, hcp Cd, trigonal Te and O₂ molecules.", "Our list of phases has no other structure of this formula, so none was compared.", "The gap of an oxide of Zn, Cd, In or tetravalent Sn in r²SCAN is often half the real one."], "structure": {"cell": {"a": 5.765, "b": 9.859, "c": 6.69, "beta": 106.25}, "sites": [["Tl", "4g", 0, 0.173, 0], ["Cd", "4h", 0, 0.336, 0.5], ["Te", "2c", 0, 0, 0.5], ["O", "4i", 0.2181, 0, 0.3207], ["O", "8j", 0.1994, 0.1422, 0.6652]], "relaxed_in": "r²SCAN", "before_relaxation": {"source": "a calculated one, made by putting other elements into a structure from the Materials Project or the Crystallography Open Database and relaxing it with the learned potential PET-OMat", "space_group": "C2/m", "cell": {"a": 5.857, "b": 10.01, "c": 6.761, "beta": 105.99}, "sites": [["Tl", "4g", 0, 0.1724, 0], ["Cd", "4h", 0, 0.336, 0.5], ["Te", "2c", 0, 0, 0.5], ["O", "4i", 0.217, 0, 0.3185], ["O", "8j", 0.199, 0.1418, 0.6657]]}}, "values": {"formation_energy_eV_per_atom": -1.121, "energy_above_hull_meV_per_atom": 38, "cohesive_energy_eV_per_atom": 3.45, "band_gap_eV": 1.58, "gap_is_direct": false, "least_direct_gap_eV": 1.91, "density_g_per_cm3": 7.8, "volume_Å3_per_atom": 16.59, "magnetic_order": "none", "formation_energy_with_spin_orbit_eV_per_atom": -1.084, "band_gap_with_spin_orbit_eV": 1.52, "least_direct_gap_with_spin_orbit_eV": 1.85, "dimensions_of_bonding": 3, "is_polar": false, "nearest_neighbours_Å": {"Te–O": 1.95, "Cd–O": 2.31, "Tl–O": 2.75}, "neighbours": {"Tl": "6 O (2 at 2.75, 2 at 2.81 and 2 at 3.03 Å) and 3 Tl (2 at 3.26 and 1 at 3.41 Å)", "Cd": "6 O (2 at 2.31, 2 at 2.34 and 2 at 2.37 Å) [CdO₆ octahedron, angles 71 to 101°]", "Te": "6 O (4 at 1.95 and 2 at 1.97 Å) [TeO₆ octahedron]", "O1": "1 Te at 1.97 Å, 2 Cd at 2.37 Å and 2 Tl at 2.75 Å", "O2": "1 Te at 1.95 Å, 2 Cd at 2.31 and 2.34 Å and 2 Tl at 2.81 and 3.03 Å"}, "shortest_distances_of_other_pairs_Å": {"Cd–Cd": 3.23, "Tl–Cd": 3.71}, "lowest_mixture_of_other_formulas": [{"formula": "Cd3TeO6", "space_group": "R-3", "share_of_atoms": 0.606, "formation_energy_eV_per_atom": -1.315, "structure_is_from": "OQMD"}, {"formula": "Tl6TeO6", "space_group": "R-3", "share_of_atoms": 0.394, "formation_energy_eV_per_atom": -0.919, "structure_is_from": "the Materials Project"}], "energy_above_that_mixture_meV_per_atom": 38}, "notes_on_the_results": {"notes": ["Through its 6 O, Tl shares edges with 3 Tl, 4 Cd and 2 Te, and corners with 4 Cd and 2 Te. Through its 6 O, Cd shares edges with 4 Tl, 3 Cd and 3 Te, and corners with 4 Tl. Through its 6 O, Te shares edges with 4 Tl and 6 Cd, and corners with 4 Tl.", "The relaxed crystal is itself among the listed phases, one from Alexandria.", "No moments survive from a start with parallel spins.", "The band gap is indirect, from a point near k = (0.1, 0, 0.1) to the zone-boundary point k = (0, 0, 0.5). The least direct gap lies at the zone-boundary point k = (0, 0, 0.5). Here k is in the reciprocal axes of the conventional cell."]}, "run_times": {"relaxation_and_ground_state": ["The learned potential PET-MAD, first guess at the structure, which DFT may not use (11 atoms): 11 s on 4 vCPUs (AMD EPYC).", "Our DFT code, r²SCAN single point, 2 runs (11 atoms): 9 s (32 k-points) and 13 s (48 k-points, spin-polarised) on 4 vCPUs (Intel Xeon).", "Our DFT code, r²SCAN relaxation (11 atoms, 48 k-points, 7 steps): 19 s on 4 vCPUs (Intel Xeon).", "Our DFT code, r²SCAN relaxation (11 atoms, 245 k-points, 2 steps): 8 s on 16 vCPUs (Intel Xeon).", "Our DFT code, r²SCAN single point with band energies (11 atoms, 48 k-points, bands at 117 k-points): 9 s on 16 vCPUs (Intel Xeon).", "Our DFT code, r²SCAN single point with band energies, 3 runs (11 atoms, 48 k-points): from 12 s to 15 s (both of those: bands at 10 k-points) on 4 vCPUs (Intel Xeon), summing to 42 s.", "Our DFT code, r²SCAN+SOC single point with band energies (11 atoms, 32 k-points, bands at 13 k-points): 8 s on 16 vCPUs (Intel Xeon).", "Together these used 13 vCPU-minutes."]}}